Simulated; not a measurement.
{"formula": "TlAsSe2", "space_group": "P2_1/c", "property": "the gap in a hybrid made for molecules, with unscreened exchange at long range", "method": {"name": "a long-range corrected hybrid, starting from the crystal as relaxed in r²SCAN+rVV10", "program": "dft", "settings": {"hybrid": "LC-wPBE"}, "run_in": "LC-ωPBE", "as_run": ["The DFT code calculated the crystal as relaxed in r²SCAN+rVV10, with no atom moved, in LC-ωPBE, which has no exact exchange at short range and 100% at long range, on PBE."], "in_general": "CAM-B3LYP (Yanai et al., 2004) and LC-ωPBE (Vydrov and Scuseria, 2006) lack a crystal's screening. Spin–orbit coupling and zero-point motion are left out. Allowing for those, in our tests CAM-B3LYP's gaps were 1 to 3 eV too wide in semiconductors and main-group oxides, and LC-ωPBE's 4 to 5, reaching 5 and 7 with partly filled d shells. CAM-B3LYP was within about 1 eV in alkali halides and alkaline-earth fluorides. The DFT code gives the levels and the moments. Our own scripts find the band edges, taking levels between the k-mesh's points from a like hybrid of shorter range.", "caveats": ["Spin–orbit coupling, which is left out, may narrow this gap. In our tests on 202 insulators with thallium, pooled over methods from PBE and r²SCAN to hybrids and G₀W₀, it took 0.15 eV off the gap in the median, and up to 1.0."]}, "notes": ["The DFT code calculated the crystal as relaxed in r²SCAN+rVV10, with no atom moved, in LC-ωPBE, which has no exact exchange at short range and 100% at long range, on PBE."], "values": {"band_gap_by_LC-ωPBE_in_eV": 5.52}, "structure": {"cell": {"a": 6.258, "b": 23.682, "c": 12.416, "beta": 107.32}, "sites": [["Tl", "4e", 0.0546, 0.1796, 0.2783], ["Tl", "4e", 0.1395, 0.5655, 0.6044], ["Tl", "4e", 0.1523, 0.0771, 0.6179], ["Tl", "4e", 0.3253, 0.172, 0.9959], ["As", "4e", 0.2198, 0.708, 0.0045], ["As", "4e", 0.3701, 0.6871, 0.7456], ["As", "4e", 0.4038, 0.5538, 0.3561], ["As", "4e", 0.4217, 0.0559, 0.3955], ["Se", "4e", -0.0013, 0.6866, 0.7598], ["Se", "4e", 0.1511, 0.6946, 0.478], ["Se", "4e", 0.2209, 0.0631, 0.1636], ["Se", "4e", 0.2255, 0.5638, 0.1488], ["Se", "4e", 0.3423, 0.044, 0.8705], ["Se", "4e", 0.3464, 0.5432, 0.8877], ["Se", "4e", 0.4344, 0.1929, 0.5485], ["Se", "4e", 0.4402, 0.7145, 0.2153]], "relaxed_in": "r²SCAN+rVV10", "starting_structure": "a measured one from the Crystallography Open Database"}, "notes_on_the_results": {"notes": ["Band gap (LC-ωPBE): 5.52 eV, direct, at a point near k = (0.5, 0.18, 0). Spin–orbit coupling, which is left out, may narrow this gap. In our tests on 202 insulators with thallium, pooled over methods from PBE and r²SCAN to hybrids and G₀W₀, it took 0.15 eV off the gap in the median, and up to 1.0. r²SCAN+rVV10's own gap is 1.16 eV, and direct. Here k is in the reciprocal axes of the conventional cell."]}, "run_times": {"this_calculation": ["LC-ωPBE single point (64 atoms, 6 k-points): 32 min on 32 vCPUs (Intel Xeon).", "The DFT code, double-range-separated hybrid single point with band energies (64 atoms, 6 k-points, bands at 2 k-points): 1.9 h on 32 vCPUs (AMD EPYC).", "Together these used 76 vCPU-hours."]}}